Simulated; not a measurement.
{"formula": "MnScSe3", "space_group": "C2/m", "property": "band gap", "method": {"name": "HSE06, without phonons or spin–orbit coupling", "program": "dft", "known_error": "In our tests on 44 magnetic insulators of 3d metals, HSE06 missed the measured gap, mostly an edge of absorption, by 0.7 eV on average, and was usually too wide."}, "notes": ["HSE06 can hold up moments and open a false gap in a compound that is really a metal, as many with one d electron or a mixed valence are.", "Coordinates of k are in the reciprocal axes of the conventional cell.", "The remaining notes are on the crystal's structure and ground state.", "r²SCAN can choose the wrong magnetic order, or give one to a crystal that really has none."], "caution": "The crystal's structure or ground state is in some doubt; see the notes after the results.", "structure": {"cell": {"a": 6.678, "b": 11.383, "c": 6.596, "beta": 113.07}, "sites": [["Mn", "4g", 0, 0.1617, 0], ["Sc", "4h", 0, 0.3359, 0.5], ["Se", "4i", 0.2083, 0, 0.2622], ["Se", "8j", 0.2272, 0.3216, 0.2357]], "relaxed_in": "r²SCAN", "starting_structure": "a calculated one from the Alexandria database"}, "values": {"band_gap_eV": 0.29, "gap_type": "indirect", "valence_top_at": "Γ", "conduction_bottom_at": "zone-boundary point k = (0, 1, 0.5)", "least_direct_gap_eV": 0.78, "least_direct_gap_at": "zone-boundary point k = (0, 1, 0.5)"}, "ground_state": {"method": "r²SCAN", "program": "dft", "energy_above_hull_meV_per_atom": 99, "band_gap_eV": 0.16, "magnetic_order": "antiferromagnetic"}, "notes_on_the_results": {"notes": ["The remaining notes are on the crystal's structure and ground state.", "Calculated moments can open a gap as narrow as this crystal's in one that is really a metal, as r²SCAN's do in TaSe₂, though a real gap may also be wider."]}, "run_times": {"this_property": ["HSE06 single point with band energies, 3 runs (10 atoms, 36 k-points, spin-polarised): from 44 s to 65 s (both of those: bands at 4 k-points) on 16 vCPUs, summing to 2.9 min.", "PBEsol+U single point, 2 runs (10 atoms, 18 k-points, spin-polarised): 8 to 10 s each on 4 vCPUs (AMD EPYC).", "PBEsol+U search for the lowest filling of the orbitals (10 atoms, 18 k-points, spin-polarised, light settings): 28 s on 4 vCPUs (AMD EPYC).", "Together these used 49 vCPU-minutes."]}}